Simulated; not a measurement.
{"formula": "KLi2PbF8", "space_group": "P-1", "property": "magnetocrystalline anisotropy and orbital moments", "method": {"name": "r²SCAN with spin–orbit coupling, by second variation with a local stand-in for r²SCAN's exchange–correlation kernel in the spins' response", "program": "dft", "known_error": "Our tests hardly cover such a crystal, and so don't give its error."}, "notes": ["These values belong to the calculated collinear order, which may well not be the real one, and another order would have others.", "Orbital moments are means over a site's atoms, within atomic spheres, in second variation, and positive where parallel to the atom's spin.", "With so heavy an element, second variation can be a third off a self-consistent result.", "The finest k-mesh has 480 points, with 102 empty bands and a smearing of 0.05 eV.", "The anisotropy is for 0 K, and includes the dipolar energy. We haven't tested the orbital moments against measurements.", "An element's sites are numbered as they come in the structure.", "The remaining notes are on the crystal's structure and ground state.", "Where the moments lie on non-metals, the gap in r²SCAN can be far narrower than a hybrid functional's.", "r²SCAN can choose the wrong magnetic order, or give one to a crystal that really has none."], "caution": "Some of these results are doubtful; see the notes after them.", "structure": {"cell": {"a": 4.751, "b": 4.731, "c": 7.652, "alpha": 92.48, "beta": 91.02, "gamma": 92.49}, "sites": [["K", "1a", 0, 0, 0], ["Li", "2i", 0.476, 0.5088, 0.2979], ["Pb", "1b", 0, 0, 0.5], ["F", "2i", 0.2357, 0.1703, 0.3028], ["F", "2i", 0.2276, 0.2026, 0.7065], ["F", "2i", 0.2795, 0.6715, 0.5026], ["F", "2i", 0.3325, 0.5604, 0.0606]], "relaxed_in": "r²SCAN", "starting_structure": "a calculated one from the Alexandria database"}, "values": {"anisotropy_constant_MJ_per_m3": 0.015, "anisotropy_energy_meV_per_magnetic_atom": 0.0078, "easy_axis": "[1 −0.32 −0.32]", "hard_axis": "[0.67 −0.43 1]", "direction_is_clear_of_the_known_error": false, "spin_magnetisation_T": 0.07, "orbital_moments_μB": {"spins along [1 −0.32 −0.32]": {"F4": 0.0}, "spins along [0.41 1 0.10]": {"F4": 0.004}}}, "ground_state": {"method": "r²SCAN", "program": "dft", "energy_above_hull_meV_per_atom": 52, "magnetic_order": "ferromagnetic", "kind_of_order_is_decided_in_this_method": false}, "notes_on_the_results": {"notes": ["These values may be far off, even in sign, since it is an insulator in which F's moment isn't that of a d shell.", "Spin–orbit coupling is added to the collinear state by second variation. In r²SCAN the spin moments within atomic spheres are F4 0.48 μB. Without spin–orbit coupling, and on a rough k-mesh, the gap is about 2.4 eV.", "The easiest direction comes out as [1 −0.32 −0.32]. Spins along [0.41 1 0.10] cost 0.0078 meV per magnetic atom more, and along [0.67 −0.43 1], the hardest, 0.0094. The barrier between the first two is K = 0.0146 MJ/m³. K is less than semilocal functionals usually miss by in an insulator, so which direction is easier isn't settled.", "In meV per magnetic atom, the energy along [0.41 1 0.10] less that along [1 −0.32 −0.32] is made of +0.0049 from spin–orbit coupling in second variation and +0.0029 from the dipolar fields of every atom's moment, an anion's too (without a sample's shape). Half the change in each element's spin–orbit energy is K +0.0000, Li +0.0000, Pb +0.0000, F +0.0049. That splits what two elements cause together equally between them, and would add up to the first part if second order were exact.", "The anisotropy field 2|K|/M would be 0.54 T and the hardness 2.00, but no field, magnetic hardness or energy product is given as a value, since K's sign isn't settled.", "The remaining notes are on the crystal's structure and ground state.", "The magnetic order is undecided, since the lowest states are too close to rank with confidence.", "The gap depends on the order: in r²SCAN and on the same k-points, another state, with opposed spins and no net moment, has a gap that is 0.05 eV wider."]}, "run_times": {"this_property": ["r²SCAN single point with force-theorem magnetic anisotropy, 2 runs (12 atoms, 60 k-points, spin-polarised): 28 s and 62 s (480-point k-mesh for the non-self-consistent bands) on 16 vCPUs (Intel Xeon).", "pymatgen, Ewald sums of magnetic dipoles: 1 s on 4 vCPUs (Intel Xeon).", "Together these used 24 vCPU-minutes."]}}